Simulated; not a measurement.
{"formula": "CaMoO4", "space_group": "I4_1/a", "property": "the gap in a hybrid that is tuned to an exact condition in this crystal", "method": {"name": "an optimally tuned hybrid, starting from the crystal as relaxed in r²SCAN", "program": "Our DFT code; Quantum ESPRESSO 7.5 and the patched development version 8.0dev_s227 for the tuning; Wannier90 4.0.3", "run_in": "an optimally tuned hybrid with spin–orbit coupling", "in_general": "It is a PBE-based variant of Wing et al.'s hybrid (arXiv:2012.03278). Exact exchange has a share 1/ε∞ at long range. At short range it is tuned until removing an electron from a valence Wannier function costs its level's depth. Elements beyond Ni bring spin–orbit coupling. On 16 simple solids' measured cells, ours missed measured gaps by 0.13 eV on average, 0.4 at worst, allowing for omitted zero-point motion. Quantum ESPRESSO gives the energies, Wannier90 the function, pydefect the images' term and our DFT code the bands. Our own scripts find the share and the function's level and spread, and take spin–orbit coupling and off-mesh edges from a simpler hybrid.", "caveats": ["With r²SCAN's permittivity in place of a hybrid's, this version's gaps lay 0.1 eV under the published method's on average in 16 solids, and 0.3 eV under at most."]}, "notes": ["The crystal as relaxed in r²SCAN was calculated, with no atom moved, in a hybrid based on PBE whose share of exact exchange changes smoothly with the distance between electrons, from one value to another, and is half-way at 1.3 Å. That distance, set by a range parameter of 0.2 per bohr, is held fixed. Quantum ESPRESSO and Wannier90 tuned the share, and our DFT code gave the bands.", "The share at short range was tuned on a Wannier function of the topmost isolated valence bands (12 per formula unit), the one whose mean level was highest in a first trial. Its centre is at O, and its spread is 1.10 Å²."], "structure": {"origin_choice": 2, "cell": {"a": 5.226, "c": 11.383}, "sites": [["Ca", "4a", 0, 0.25, 0.125], ["Mo", "4b", 0, 0.25, 0.625], ["O", "16f", 0.1506, 0.0075, 0.7097]], "relaxed_in": "r²SCAN", "starting_structure": "a measured one from the Crystallography Open Database"}, "values": {"band_gap_by_the_optimally_tuned_hybrid_in_eV": 5.61, "excess_of_the_least_direct_gap_over_the_band_gap_by_the_optimally_tuned_hybrid_in_eV": 0, "tuned_share_of_exact_exchange_at_short_range_in_%": 22.2, "spread_of_the_Wannier_function_that_it's_tuned_on_in_Å²": 1.1}, "notes_on_the_results": {"notes": ["At long range the share is 26.7%, the inverse of the electronic permittivity, which by perturbation theory in r²SCAN is 3.75, the mean of the principal values 3.74, 3.74 and 3.75.", "In exact theory, taking an electron out of the highest filled level costs just that level's depth. A solid's bands are too spread out to show whether a hybrid obeys this, so it is asked of the function. In a cell of 60 atoms, with 0.60 eV added for the hole's periodic images, taking the electron out cost 0.01 eV more than the depth at a share of 22%, and 0.36 eV less than the depth at a share of 31%. A straight line through those gives the tuned share, 22.2%. An error of a tenth in the images' term would move that by 1.5 points.", "Band gap in the tuned hybrid, with spin–orbit coupling: 5.61 eV, direct, at Γ. Without the coupling the band gap is 5.62 eV."]}, "run_times": {"this_calculation": ["Our DFT code, r²SCAN DFPT permittivity and Born charges with their ground state (12 atoms, 75 k-points): 57 s on 16 vCPUs (Intel Xeon).", "pydefect, image-charge correction: 2 s on 4 vCPUs (AMD EPYC).", "Our DFT code, PBE-based global hybrid single point with band energies (12 atoms, 32 k-points, bands at 2 k-points): 34 s on 16 vCPUs (AMD EPYC).", "Our DFT code, range-separated hybrid single point (12 atoms, 32 k-points): 10 s on 16 vCPUs (Intel Xeon).", "Our DFT code, r²SCAN+SOC single point with band energies (12 atoms, 36 k-points, with a search for the band edges over many further k-points): 34 s on 16 vCPUs (Intel Xeon).", "Our DFT code, PBE-based global hybrid+SOC single point (12 atoms, 32 k-points): 1.9 min on 16 vCPUs (Intel Xeon)."]}}